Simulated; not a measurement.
{"formula": "FeIF3", "space_group": "P2_1/c", "property": "electric field gradients and quadrupole couplings", "method": {"name": "r²SCAN+U (U = 2.5 eV on Fe)", "program": "dft", "known_error": "In our tests on 74 crystals, none a known magnet or with a U, 83 quadrupole couplings lay typically 10% from the measured ones, but small ones can be far off, and in four salts with nearly degenerate d orbitals Fe's Mössbauer splittings were mostly 1.6 to 3 times too large."}, "notes": ["The gradients are for atoms at rest. Vzz is the tensor's principal value of largest size. A coupling is the size of eQVzz/h, for the isotope's tabulated quadrupole moment Q (Stone, IAEA, INDC(NDS)-0833, 2021). A site's number counts its element's sites in the structure's order.", "Spin–orbit coupling is left out, which can move the gradients at and beside I. In our tests it moved some heavy elements' by next to nothing, and Bi's in Bi₂Se₃ by over half.", "The gradients are those of the magnetic state, whose order, uneven filling of the orbitals or slight distortion can give a site a gradient or an asymmetry that the structure's symmetry forbids. Where it makes a site's atoms differ, the largest is given. An NQR line leaves out the hyperfine field of that order, which would split it.", "The remaining notes are on the crystal's structure and ground state.", "In our tests on five chlorides and bromides, the gap in r²SCAN with a U was up to 1.5 eV too narrow. We have tested no fluoride, whose gap may be several eV too narrow.", "r²SCAN+U can choose the wrong magnetic order, or give one to a crystal that really has none."], "caution": "Some of these results are doubtful; see the notes after them.", "structure": {"cell": {"a": 8.414, "b": 5.697, "c": 11.135, "beta": 126.17}, "sites": [["Fe", "4e", 0.0319, 0.0118, 0.1504], ["I", "4e", 0.4286, 0.0181, 0.0811], ["F", "4e", 0.0085, 0.7141, 0.508], ["F", "4e", 0.0117, 0.7337, 0.7591], ["F", "4e", 0.297, 0.029, 0.2611]], "relaxed_in": "r²SCAN+U (U = 2.5 eV on Fe)", "starting_structure": "a calculated one from the Alexandria database"}, "values": {"sites": {"Fe": {"Vzz_1e21_V_per_m2": -1.24, "asymmetry": 0.77}, "I": {"Vzz_1e21_V_per_m2": 134, "asymmetry": 0.3, "Vzz_axis": "along its bonds to F and I", "isotope": "127I", "quadrupole_coupling_size_MHz": 2227, "highest_NQR_line_MHz": 656}, "F1": {"Vzz_1e21_V_per_m2": 6.87, "asymmetry": 0.86}, "F2": {"Vzz_1e21_V_per_m2": 12.5, "asymmetry": 0.03}, "F3": {"Vzz_1e21_V_per_m2": 7.03, "asymmetry": 0.41}}}, "ground_state": {"method": "r²SCAN+U", "program": "dft", "energy_above_hull_meV_per_atom": 173, "magnetic_order": "antiferromagnetic"}, "notes_on_the_results": {"notes": ["By Löwdin's projections, I's p orbital along the axis of Vzz holds 1.06 electrons, and the two across it 1.93 each on average. These counts move charge from anions to cations, so they compare only between sites with like neighbours, and to about 0.03 electron. In our tests such counts followed large changes of a gradient, but not always those of about 10%.", "Where the asymmetry is near 1, Vzz's sign and axis say little."]}, "run_times": {"this_property": ["r²SCAN+U single point with electric field gradients (20 atoms, 100 k-points, spin-polarised): 2.1 min on 16 vCPUs (Intel Xeon).", "r²SCAN+U single point (20 atoms, 100 k-points, spin-polarised): 53 s on 16 vCPUs (AMD EPYC).", "Together these used 47 vCPU-minutes."]}}